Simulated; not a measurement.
{"formula": "Hg3In2S6", "space_group": "R3", "property": "effective masses", "method": {"name": "r²SCAN+rVV10 without spin–orbit coupling or phonons, as the bare bands' conductivity masses, averaged over each edge's carriers at 300 K", "program": "The DFT code and BoltzTraP2 26.3.1", "known_error": "In our tests against HSE06 with spin–orbit coupling, r²SCAN's mean masses were 8% off for the electrons of 12 semiconductors and 13% off for the holes of nine, which were mostly too light."}, "notes": ["A carrier's mass is the harmonic mean over directions.", "The distance to the next band is the least at one k-point, among the states within 0.1 eV of the edge.", "Spin–orbit coupling on its heavy atoms can change the masses markedly.", "Spin–orbit coupling splits a degenerate valence top, and can make the holes' density-of-states mass lighter.", "The remaining notes are on the crystal's structure and ground state.", "Without spin–orbit coupling, a narrow gap in r²SCAN+rVV10 of a compound of Sb, Te, Hg or Tl can be too wide as well as too narrow."], "values": {"electron_mass_mₑ": 0.15, "electron_masses_by_direction_mₑ": {"in the ab plane": 0.16, "along c": 0.14}, "electron_density_of_states_mass_mₑ": 0.14, "effective_density_of_conduction_states_at_300_K_per_cm3": 1.3e+18, "conduction_bottom_at": "Γ", "distance_to_the_next_conduction_band_eV": 1.49, "hole_mass_mₑ": 1.3, "hole_masses_by_direction_mₑ": {"in the ab plane": 1.1, "along c": 2.6}, "hole_density_of_states_mass_mₑ": 2.1, "effective_density_of_valence_states_at_300_K_per_cm3": 7.4e+19, "valence_top_at": "Γ", "distance_to_the_next_valence_band_eV": 0.0}, "structure": {"cell": {"a": 7.04, "c": 19.76}, "sites": [["Hg", "9b", 0.0015, 0.2987, 0], ["In", "3a", 0, 0, 0.1669], ["In", "3a", 0, 0, 0.4985], ["S", "3a", 0, 0, 0.2916], ["S", "3a", 0, 0, 0.6238], ["S", "3a", 0, 0, 0.9342], ["S", "9b", 0.0013, 0.3271, 0.7939]], "relaxed_in": "r²SCAN+rVV10", "starting_structure": "a calculated one, made by putting other elements into a structure from the Materials Project or the Crystallography Open Database and relaxing it with the learned potential PET-OMat"}, "ground_state": {"method": "r²SCAN+rVV10", "program": "dft", "energy_above_hull_meV_per_atom": 66, "magnetic_order": "none"}, "notes_on_the_results": {"notes": ["Two bands meet at the valence top, to within 5 meV."]}, "run_times": {"this_property": ["r²SCAN+rVV10 single point with band energies, 6 runs (11 atoms, 98 k-points): from 8 s (bands at 40 k-points) to 28 s (bands at 320 k-points) on 16 vCPUs, summing to 97 s.", "r²SCAN+rVV10 single point with band energies (11 atoms, 98 k-points, bands at 1 k-point): 18 s on 4 vCPUs (Intel Xeon).", "BoltzTraP2, band interpolation and Boltzmann transport (11 atoms, 4 bands, 410 irreducible k-points): 18 s on 4 vCPUs (AMD EPYC).", "Together these used 28 vCPU-minutes."]}}